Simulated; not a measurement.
{"formula": "Ho6RhBi2", "space_group": "P-62m", "property": "electric field gradients and quadrupole couplings", "method": {"name": "r²SCAN+rVV10", "program": "our DFT code", "known_error": "These runs use our DFT code's usual PAW data, as the ground state did."}, "notes": ["Spin–orbit coupling is left out, which can move the gradients at and beside Bi. In our tests it moved some heavy elements' by next to nothing, and Bi's in Bi₂Se₃ by over half.", "The gradients are those of the magnetic state, whose order, uneven filling of the orbitals or slight distortion can give a site a gradient or an asymmetry that the structure's symmetry forbids. Where it makes a site's atoms differ, the largest is given. An NQR line leaves out the hyperfine field of that order, which would split it.", "In our tests on five metals of lanthanides with 4f in the core, each relaxed in both codes, our DFT code's and VASP's gradients at atoms other than the lanthanide and Pt differed by up to a quarter, and small ones and their asymmetries by more.", "Any hyperfine field from the 4f moments of Ho is left out.", "The remaining notes are on the crystal's structure and ground state.", "Ho is calculated as trivalent, with its 4f electrons held in the core, so their moment and levels are left out. Its PAW file is pslibrary's, regenerated with an added f projector that was set by agreement with VASP.", "The ground state's values with spin–orbit coupling are our DFT code's without it, plus the changes that VASP finds in r²SCAN, since our DFT code can't add it with our PAW files that hold 4f electrons in the core.", "r²SCAN+rVV10 can give a metal moments that are too large, or that the real one lacks, and can choose the wrong order."], "caution": "Some of these results are doubtful; see the notes after them.", "structure": {"cell": {"a": 8.279, "c": 4.094}, "sites": [["Ho", "3f", 0.3956, 0, 0], ["Ho", "3g", 0.7622, 0, 0.5], ["Rh", "1a", 0, 0, 0], ["Bi", "2d", "1/3", "2/3", 0.5]], "relaxed_in": "r²SCAN+rVV10", "starting_structure": "a calculated one from the Materials Project"}, "values": {"sites": {"Ho1": {"Vzz_1e21_V_per_m2": null}, "Ho2": {"Vzz_1e21_V_per_m2": null}, "Rh": {"Vzz_1e21_V_per_m2": 11.7, "asymmetry": 0.0}, "Bi": {"Vzz_1e21_V_per_m2": -6.3, "asymmetry": 0.0, "Vzz_axis": "along c", "isotope": "209Bi", "quadrupole_coupling_size_MHz": 64.3, "highest_NQR_line_MHz": 10.7}}}, "ground_state": {"method": "r²SCAN+rVV10", "program": "our DFT code", "energy_above_hull_meV_per_atom": null, "magnetic_order_without_4f_moments": "ferromagnetic"}, "notes_on_the_results": {"notes": ["The gradients are for atoms at rest. Vzz is the tensor's principal value of largest size. A coupling is the size of eQVzz/h, for the isotope's tabulated quadrupole moment Q (Stone, IAEA, INDC(NDS)-0833, 2021, and for Bi arXiv:2503.19488). A site's number counts its element's sites in the structure's order.", "In 10²¹ V/m², Vzz comes out as +5.36 (asymmetry 0.76) at Ho1 and −7.85 (asymmetry 0.77) at Ho2. That isn't given as a value, since the 4f electrons are frozen as a round shell, which leaves out their own gradient.", "By Löwdin's projections in our DFT code, Bi's p orbital along the axis of Vzz holds 1.29 electrons, and the two across it 1.27 each on average. These counts move charge from anions to cations, so they compare only between sites with like neighbours, and to about 0.03 electron. In our tests an imbalance of under 0.2 electron followed the gradient poorly.", "At Rh, a coarser mesh of k-points may change the gradient by up to a quarter, or by 0.04 × 10²¹ V/m² where it is small.", "The remaining notes are on the crystal's structure and ground state.", "We don't give the energy above the hull, which is in doubt."]}, "run_times": {"this_property": ["Our DFT code, r²SCAN+rVV10 single point with electric field gradients (9 atoms, 2,000 k-points, spin-polarised): 3.4 min on 16 vCPUs (Intel Xeon).", "Our DFT code, r²SCAN+rVV10 single point with electric field gradients on a coarser k-mesh as a check (9 atoms, 1,024 k-points, spin-polarised): 2.4 min on 4 vCPUs (Intel Xeon).", "Our DFT code, r²SCAN+rVV10 single point, 2 runs (9 atoms, 432 k-points, spin-polarised): 54 to 94 s each on 16 vCPUs (AMD EPYC).", "Together these used 1.7 vCPU-hours."]}}